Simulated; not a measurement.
{"formula": "Ag4TiTe4", "space_group": "I-42m", "property": "large polarons", "method": {"name": "r²SCAN+rVV10, by Fröhlich's model and Feynman's solution of it, from the band masses, the Born charges and the vibrations at Γ, with the response to a field in r²SCAN", "program": "dft", "known_error": "In our tests on six simple semiconductors and halides, the electrons' coupling lay within 20% of the value that follows from measurements in five (listed by Devreese, arXiv:cond-mat/0004497) and was half of it in CuCl (whose measured phonon we took from memory), and holes, edges of d or f bands and compounds of Pb, Bi or Po weren't tested."}, "notes": ["Spin–orbit coupling is left out. Where an edge is made of the levels of Te, other than s levels, it can change that carrier's mass severalfold, and the other values change with the mass.", "Masses are in electron masses, at the polar phonons' energy from each band edge, and α is the Fröhlich coupling. The model leaves out short-range forces, which can trap a carrier whatever its α.", "Here k is in the reciprocal vectors of the cell that is given.", "The remaining notes are on the crystal's structure and ground state.", "r²SCAN+rVV10 puts Cu's and Ag's filled d levels too high, so such a compound's gap is typically 0.6 to 1.1 eV too narrow, and can close.", "With spin–orbit coupling a gap in r²SCAN+rVV10 is usually too narrow, so it needn't be nearer the real one than the gap without."], "caution": "Some of these results are doubtful; see the notes after them.", "values": {"electron_frohlich_coupling": 0.331, "electron_polaron_binding_meV": 5.9, "electron_polaron_mass_m_e": 1.1, "hole_frohlich_coupling": 0.302, "hole_polaron_binding_meV": 5.4, "hole_polaron_mass_m_e": 0.97, "mean_longitudinal_polar_phonon_meV": 18}, "structure": {"cell": {"a": 6.408, "c": 12.61}, "sites": [["Ag", "4c", 0, 0.5, 0], ["Ag", "4e", 0, 0, 0.2505], ["Ti", "2a", 0, 0, 0], ["Te", "8i", 0.2428, 0.2428, 0.1226]], "relaxed_in": "r²SCAN+rVV10", "starting_structure": "a calculated one, made by putting other elements into a structure from the Materials Project or the Crystallography Open Database and relaxing it with the learned potential PET-OMat"}, "ground_state": {"method": "r²SCAN+rVV10", "program": "dft", "energy_above_hull_meV_per_atom": 52, "magnetic_order": "none"}, "notes_on_the_results": {"notes": ["ε∞ is 9.52 and ε₀ is 10.7, and 1/ε∞ − 1/ε₀, as a mean over directions, is 0.0116. The longitudinal polar modes that screen most lie between 12 and 32 meV.", "Electrons, at a point near k = (0.17, 0.17, 1): the conductivity mass is 1.0, and α uses ⟨√m⟩² = 1.0. Summed over the polar modes, α is 0.33, and with a mean phonon of 18 meV the length √(ħ/2mω) is 14.6 Å. The polaron is bound by 5.9 meV, and its mass is 1.1.", "Holes, at a point near k = (0.44, 0.44, 0): the conductivity mass is 0.91, and α uses ⟨√m⟩² = 0.85. Summed over the polar modes, α is 0.30, and with a mean phonon of 18 meV the length √(ħ/2mω) is 15.8 Å. The polaron is bound by 5.4 meV, and its mass is 0.97. By direction and band, the masses run from about 0.60 to 1.9 or more, so one mass stands for them only roughly. At 0.26 Å⁻¹ from this edge the band is still within 0.02 eV of it, where even the heaviest fitted mass would put it 0.14 eV away. So the band is flatter along that way than the model takes it to be, or has another valley there, and these carriers' values are rough.", "Each band within 0.12 eV of an edge is calculated out to 0.4 Å⁻¹ from it, and interpolated smoothly between the calculated directions. The conductivity mass is from the carriers' mean squared speed in those bands, by Boltzmann's weights. Their kT is set to two fifths of the phonons' energy, so that a parabolic band's current would be carried at that energy.", "For the coupling and the range of masses, a band is taken as a parabola in each direction, which understates α and the polaron's mass where it flattens further out. Where it doesn't reach the phonons' energy, the parabola is fitted where it comes nearest to that, and is rough. In the coupling, a split-off band counts by its Boltzmann factor at 300 K, or is left out if it's over 0.04 eV away and flat in some direction. A polaron's mass is the conductivity mass times the factor that Feynman's whole solution gives for the ellipsoid that best fits its band.", "With so narrow a calculated gap, ε∞ and a light band's mass can be far off, and the polarons' values with them."]}, "run_times": {"this_property": ["r²SCAN+rVV10 finite-difference Γ-point phonons with their ground state (9 atoms, 5×5×5 k-mesh): 2.2 min on 16 vCPUs (Intel Xeon).", "r²SCAN DFPT permittivity and Born charges with their ground state (9 atoms, 5×5×5 k-mesh, further k-points of its own for the field's response): 26 s on 16 vCPUs (AMD EPYC).", "r²SCAN+rVV10 single point with band energies, 2 runs (9 atoms, 32 k-points, bands at 91 k-points): 14 to 27 s each on 16 vCPUs (Intel Xeon).", "r²SCAN+rVV10 single point with band energies, 2 runs (9 atoms, 32 k-points, bands at 8 k-points): 12 to 13 s each on 4 vCPUs (Intel Xeon).", "Together these used 55 vCPU-minutes."]}}